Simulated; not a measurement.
{"formula": "CaI2", "space_group": "P-3m1", "property": "effective masses", "method": {"name": "r²SCAN+rVV10 without spin–orbit coupling or phonons, as the bare bands' conductivity masses, averaged over each edge's carriers at 300 K", "program": "The DFT code and BoltzTraP2 26.3.1", "known_error": "In our tests against HSE06 with spin–orbit coupling, r²SCAN's mean masses were 8% off for the electrons of 12 semiconductors and 13% off for the holes of nine, which were mostly too light."}, "notes": ["A carrier's mass is the harmonic mean over directions.", "The distance to the next band is the least at one k-point, among the states within 0.1 eV of the edge.", "Spin–orbit coupling on its heavy atoms can change the masses markedly.", "The remaining notes are on the crystal's structure and ground state.", "The gap of a halide in r²SCAN+rVV10 is typically 25 to 35% too narrow, by our tests.", "With spin–orbit coupling a gap in r²SCAN+rVV10 is usually too narrow, so it needn't be nearer the real one than the gap without."], "caution": "The crystal's structure or ground state is in some doubt; see the notes after the results.", "structure": {"cell": {"a": 4.468, "c": 6.975}, "sites": [["Ca", "1a", 0, 0, 0], ["I", "2d", "1/3", "2/3", 0.254]], "relaxed_in": "r²SCAN+rVV10", "starting_structure": "a calculated one from the Materials Project"}, "values": {"electron_mass_mₑ": 0.76, "electron_masses_by_direction_mₑ": {"in the ab plane": 0.56, "along c": 2.9}, "electron_density_of_states_mass_mₑ": 2.3, "effective_density_of_conduction_states_at_300_K_per_cm3": 8.6e+19, "conduction_bottom_at": "M", "distance_to_the_next_conduction_band_eV": 1.61, "hole_mass_mₑ": 0.9, "hole_masses_by_direction_mₑ": {"in the ab plane": 2.0, "along c": 0.43}, "hole_density_of_states_mass_mₑ": 1.2, "effective_density_of_valence_states_at_300_K_per_cm3": 3.2e+19, "valence_top_at": "Γ", "distance_to_the_next_valence_band_eV": 0.17}, "ground_state": {"method": "r²SCAN+rVV10", "program": "dft", "energy_above_hull_meV_per_atom": 0, "magnetic_order": "none"}, "notes_on_the_results": {"notes": ["The remaining notes are on the crystal's structure and ground state.", "Learned potentials relaxed some other structures of this formula and put them higher, and DFT didn't calculate them, so one may still be lower."]}, "run_times": {"this_property": ["r²SCAN+rVV10 single point with band energies, 6 runs (3 atoms, 100 k-points): from 6 s (bands at 54 k-points) to 10 s (bands at 273 k-points) on 4 vCPUs (AMD EPYC), summing to 44 s.", "BoltzTraP2, band interpolation and Boltzmann transport (3 atoms, 4 bands, 795 irreducible k-points): 41 s on 4 vCPUs (AMD EPYC).", "Together these used 5.7 vCPU-minutes."]}}